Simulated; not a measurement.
{"formula": "BaAgF6", "space_group": "R-3m", "property": "phonon spectrum", "method": {"name": "harmonic phonons by finite displacements in r²SCAN", "program": "Our DFT code for the forces and phonopy 4.13 for the dynamical matrices, with our own scripts for the force constants, their interpolation and the sums", "known_error": "In our tests of r²SCAN, 11 of 136 crystals with a measured structure had an imaginary mode, and in 7 crystals whose lowest mode was at 20i to 73i cm⁻¹, VASP's lay within 9 cm⁻¹ of it. Those tests had phonopy's usual interpolation, and not this one, which hasn't been tested against measurement. It's least sure for the softest sound waves, which it can make too stiff or too soft, above all in layers, chains or molecules."}, "notes": ["The force constants are from frozen waves at 4 distinct wavevectors, on a superlattice that is at least 9 Å across.", "The electrons are smeared by 0.15 eV, which weakens any anomaly that comes from the Fermi surface.", "The zone's boundary is listed only where a wave doubles the cell.", "The k-points can move a metal's low modes far: in our tests a denser mesh raised one by half in one metal, and made a large imaginary one real in another.", "The spectrum is that of this magnetic state, and weak moments that the real metal lacks could hide an instability.", "A negative frequency is an imaginary one.", "Wavevectors q are in the reciprocal axes of the conventional cell. After ≡ comes the shortest equivalent one.", "The remaining notes are on the crystal's structure and ground state.", "Without a U, r²SCAN can turn an insulating oxide or halide with moments into a metal.", "r²SCAN can give a metal moments that are too large, or that the real one lacks, and can choose the wrong order."], "caution": "Some of these results are doubtful; see the notes after them.", "values": {"has_imaginary_modes": true, "most_imaginary_frequency_cm-1": -345, "most_imaginary_at": "q = (0, 1/2, 1)", "highest_frequency_cm-1": 564, "optical_frequencies_at_gamma_cm-1": [-79, -79, -33, 92, 92, 132, 158, 158, 208, 212, 212, 225, 225, 231, 231, 234, 276, 497, 508, 508, 516], "frequencies_at_zone_boundary_cm-1": {"q = (0, 1/2, 1)": [-345, -121, 41, 64, 77, 85, 102, 113, 120, 134, 154, 161, 209, 210, 217, 225, 228, 257, 282, 285, 356, 505, 538, 540], "q = (1/2, 0, 1/2)": [-327, -249, 58, 67, 70, 80, 88, 92, 109, 123, 156, 184, 199, 218, 218, 220, 228, 239, 249, 292, 392, 513, 525, 564], "q = (0, 0, 3/2) ≡ (0, 1, 1/2)": [-109, -109, 89, 95, 97, 97, 105, 105, 134, 141, 141, 149, 215, 215, 235, 246, 246, 252, 252, 315, 364, 505, 505, 533]}, "dispersion_cm-1": {"(ζ, 0, 0)": {"ζ = 0": [-79, -79, -33, 0, 0, 0, 92, 92, 132, 158, 158, 208, 212, 212, 225, 225, 231, 231, 234, 276, 497, 508, 508, 516], "ζ = 3/8*": [-220, -153, 27, 42, 67, 70, 88, 99, 129, 142, 150, 184, 208, 220, 222, 226, 233, 242, 249, 283, 417, 501, 525, 540], "ζ = 3/4*": [-287, -214, 54, 70, 82, 93, 102, 104, 119, 135, 135, 174, 207, 214, 221, 236, 240, 243, 254, 292, 349, 514, 539, 546], "ζ = 9/8*": [-289, -225, 58, 82, 84, 93, 95, 102, 122, 131, 136, 177, 214, 216, 218, 227, 240, 249, 252, 293, 340, 523, 534, 551], "ζ = 3/2": [-345, -121, 41, 64, 77, 85, 102, 113, 120, 134, 154, 161, 209, 210, 217, 225, 228, 257, 282, 285, 356, 505, 538, 540]}, "(ζ, ζ, 0)": {"ζ = 0": [-79, -79, -33, 0, 0, 0, 92, 92, 132, 158, 158, 208, 212, 212, 225, 225, 231, 231, 234, 276, 497, 508, 508, 516], "ζ = 1/6*": [-194, -122, -3, 43, 51, 57, 92, 95, 130, 145, 155, 192, 207, 222, 222, 223, 235, 236, 246, 281, 439, 502, 522, 536], "ζ = 1/4*": [-255, -136, -5, 47, 77, 79, 90, 93, 126, 137, 154, 180, 203, 219, 221, 229, 235, 241, 256, 283, 405, 499, 528, 541], "ζ = 1/3*": [-303, -135, 25, 54, 84, 88, 97, 99, 120, 134, 154, 170, 202, 214, 220, 231, 232, 250, 267, 285, 377, 500, 534, 541], "ζ = 1/2": [-345, -121, 41, 64, 77, 85, 102, 113, 120, 134, 154, 161, 209, 210, 217, 225, 228, 257, 282, 285, 356, 505, 538, 540]}, "(0, 0, ζ)": {"ζ = 0": [-79, -79, -33, 0, 0, 0, 92, 92, 132, 158, 158, 208, 212, 212, 225, 225, 231, 231, 234, 276, 497, 508, 508, 516], "ζ = 3/8*": [-241, -241, 23, 41, 41, 81, 90, 90, 105, 153, 153, 204, 213, 213, 225, 225, 225, 233, 233, 282, 417, 525, 525, 554], "ζ = 3/4*": [-305, -305, 62, 62, 70, 72, 91, 91, 132, 140, 140, 192, 215, 215, 222, 222, 228, 242, 242, 285, 347, 537, 537, 562], "ζ = 9/8*": [-215, -215, 56, 89, 89, 104, 104, 106, 121, 121, 131, 171, 216, 216, 226, 226, 239, 251, 251, 302, 344, 522, 522, 546], "ζ = 3/2": [-109, -109, 89, 95, 97, 97, 105, 105, 134, 141, 141, 149, 215, 215, 235, 246, 246, 252, 252, 315, 364, 505, 505, 533]}}, "density_of_states": {"bin_width_cm-1": 40, "percent_of_modes": [1, 11, 16, 11, 4, 22, 7, 4, 1, 2, 1, 0, 5, 7, 0], "percent_imaginary": 8.4}, "mean_frequency_cm-1": null, "zero_point_energy_meV_per_atom": null, "vibrational_entropy_J_per_K_mol_atoms": null, "isochoric_heat_capacity_J_per_K_mol_atoms": null}, "structure": {"cell": {"a": 7.539, "c": 7.211}, "sites": [["Ag", "3a", 0, 0, 0], ["Ba", "3b", 0, 0, 0.5], ["F", "18h", 0.1179, 0.8821, 0.1727]], "relaxed_in": "r²SCAN", "starting_structure": "a calculated one, made by putting other elements into a structure from the Materials Project or the Crystallography Open Database and relaxing it with the learned potential PET-OMat"}, "ground_state": {"method": "r²SCAN", "program": "our DFT code", "energy_above_hull_meV_per_atom": 11, "magnetic_order": "ferromagnetic", "kind_of_order_is_decided_in_this_method": false}, "notes_on_the_results": {"notes": ["For the interpolation, each force constant is shared among its pair's periodic images, with weights that fall as the seventh power of their distance, and the shares are then adjusted to meet Born and Huang's conditions of rotational invariance and zero stress. That leaves the modes at the superlattice's own wavevectors as they were calculated.", "The imaginary modes weren't calculated again with more k-points, although too few can make one where the bands are steep.", "There are imaginary modes at 4 of the 4 wavevectors that were calculated. The lowest calculated mode is 345i cm⁻¹ at q = (0, 1/2, 1). It has 100% of its kinetic energy on F. F moves furthest. So in r²SCAN the crystal would distort at 0 K, but that functional can invent such a mode in a magnetic metal. In our test it gave a stable ferromagnet (hcp Co) a mode of about 250i cm⁻¹ in two codes, where PBEsol has a real one at 266 cm⁻¹.", "The sums over the modes don't count as values, since they need every mode to be real. With every imaginary mode, which is 8.4% of all, taken as a real one of the same size, the sums over the zone give a mean frequency of 223 cm⁻¹, a zero-point energy of 41.5 meV per atom, and at 298 K an entropy of 29.8 and a heat capacity of 22.1 J/(K·mol of atoms). The lowest gap in the spectrum runs from 315 to 338 cm⁻¹.", "It's calculated as a metal, without LO–TO splitting, so if the real crystal has a gap, the top of each band of modes may be too low.", "The forces are those of its calculated ferromagnetic order at 0 K.", "The dispersion's lines are in the reciprocal axes of the conventional cell, and run from Γ up to the wave that doubles the primitive cell. A point with * is interpolated, which is least sure for the lowest branches, and can make a real mode imaginary, or an imaginary one real. On a superlattice under 10 Å across, a low mode with * can be off by half or more, as one was in our test of HfVGe.", "The remaining notes are on the crystal's structure and ground state.", "The crystal lies 11 meV per atom above another structure of this formula, one from our own calculations in space group C2/m.", "The magnetic order is undecided, since the lowest states are too close to rank with confidence.", "The Ag ions lie on a symmetry axis and, by a rough count from the net moment, may have their d level partly filled. Uniform strains that split it led to no clearly lower state, but no run started from a Jahn–Teller distortion that alternates from ion to ion. So r²SCAN could have missed a gap that needs such a distortion, or an order of the orbitals or charges."]}, "run_times": {"this_property": ["Our DFT code, r²SCAN single point, 28 runs (spin-polarised): from 15 s (8 atoms, 896 k-points) to 2.1 min (16 atoms, 448 k-points) on 16 vCPUs (AMD EPYC), summing to 35 min.", "phonopy, phonon spectrum and thermal properties from given force constants (8 atoms): 3 s on 4 vCPUs (Intel Xeon).", "phonopy, phonon spectrum and thermal properties from given force constants (8 atoms): 1 s on 1 vCPU (Intel Xeon).", "phonopy, phonon density of states from given force constants (8 atoms): 1 s on 1 vCPU (Intel Xeon).", "phonopy, phonon dispersion from given force constants (8 atoms): 1 s on 1 vCPU (Intel Xeon).", "Together these used 9.4 vCPU-hours."]}}